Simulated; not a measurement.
{"material": "amorphous SiO₂/largely crystalline HfO₂ with an oxide layer of 50% Yb and 50% Zr, at 3.6×10¹⁴ cations/cm²", "family": "thinner and thicker dipole layers between amorphous silica and largely crystalline hafnia", "design": {"dopant": "Zr", "codopant": "Yb", "share": 50, "cations": 4}, "added_cations_1e14_per_cm2": {"Yb": 1.81, "Zr": 1.81}, "method": "Learned potentials made this structure. NEP89 quenched the two films, and PET-MAD relaxed them, and then, with every mass set to 25 u, melted the middle of the stack at 5000 K, held it at 3200 K for 4.5 ps, cooled it to 1400 K in 9 ps and then to 100 K, and relaxed it. r²SCAN in VASP at 420 eV (PAW, Γ point, dipole correction) then relaxed it for up to 12 steps, towards 0.12 eV/Å. Atoms tagged 0 stayed where the potentials put them, and those tagged 2 moved as one body. A threshold shift is the vacuum step of a blank, which is the same stack with a layer of HfO₂, less this stack's. The learned potential is poor for open 4f shells, so it melted Lu in place of Yb, and only the DFT relaxation tells the two apart. There Yb is trivalent, with its 4f electrons held in the core, so their levels are left out of the gap. Our DFT code has no PAW file of Eu, Gd or Yb with 4f in the core, so VASP calculated these cells. The undoped ones are our DFT code's. The blank's layer has as many cations as this one. What HSE06 adds to the blank is taken from a blank with eight. No cell was tested for whether bonds still join the silica to the hafnia.", "check_against_measurements": "At this dose the method failed its check. With La, Al and Y, mean shifts from the blank were 0.165 V off, where predicting no shift gives 0.166, though the three came out in the measured order. From the stack with no layer, which wasn't the check's zero, they were 0.05 V off. The measured values were interpolated or scaled from other doses, and the other elements and quantities are unchecked at this one. No measured shift was compared for Yb. No measured shift was compared for Zr.", "limits": "There is no silicon channel, gate metal or fixed charge, and the layer was put at the interface by hand. The potentials have no explicit long-range electrostatics. PET-MAD's energies favour large dipoles more than r²SCAN's do, so it probably exaggerates differences between layers. The slab's free faces can set its gap. The melt's height is fixed by an assumed volume for each oxide, which the added thickness mostly repeats.", "note": "This is one small glass. Its step scatters from glass to glass by 0.6 to 1.2 V, depending on the layer, so only the mean of many is a prediction. A state's shares are of its weight inside VASP's PAW spheres, and another division would give other shares.", "zero_of_the_shifts": "The blank only adds HfO₂ to HfO₂, which should shift nothing, yet its vacuum step lies 0.21 ± 0.05 V from that of the stack with no layer, for an unknown cause. So the zero of these shifts is unsure by about that much, and those from the blank were mostly more negative than the measured ones. This layer's mean shift is negative from the blank and positive from the stack with no layer, so the calculation doesn't show which way it moves a threshold.", "threshold_shift_of_all_cells_V": {"mean": -0.121, "standard_error": 0.069, "cells": 128, "mean_from_the_stack_with_no_layer": 0.092}, "r2SCAN": {"vacuum_step_hafnia_less_silica_eV": -1.901, "slab_gap_eV": 3.578, "highest_filled_state_shares": {"O": 0.95, "Si": 0.01, "Hf": 0.0, "Yb": 0.04, "Zr": 0.0}, "lowest_empty_state_shares": {"O": 0.15, "Si": 0.0, "Hf": 0.82, "Yb": 0.0, "Zr": 0.03}, "threshold_shift_V": 0.913, "largest_force_left_eV_per_angstrom": 0.275, "dopants": {"Yb": {"effective_coordination_number": 4.63, "oxygen_bond_angstrom": 2.179, "share_of_its_oxygens_on_Si": 0.55, "share_of_its_oxygens_on_Hf": 0.45}, "Zr": {"effective_coordination_number": 5.15, "oxygen_bond_angstrom": 2.082, "share_of_its_oxygens_on_Si": 0.27, "share_of_its_oxygens_on_Hf": 0.73}}, "Si_O_Si_bridges": 45, "oxygens_on_one_Si": 6, "O_O_bonds": 0}, "structure_from_the_learned_potentials": {"cell_angstrom": [10.5, 10.5, 28.0], "elements": "O O O O O O Si O O O O Si O Si O O O O O O Si Si O O O Si O O Si Si O O Si O O O Si Si O O O Si O Si O Si O O O O O Si Si Si O O Si Si O Si O Si O Si O O O Si O O O Si O O O Hf O O O Hf Hf Hf O O O Hf Hf O O O O O O O O O O O Hf O O Hf O Hf O Hf O O Hf Hf O O Hf O O Hf Hf Hf O O O O O Hf Hf Hf O O O O O O Hf O O O Hf Hf O O Hf Hf O O O Yb O O Zr O Yb O Zr O O", "tags": "10001101011011010100010001101011110100110100101110011000110110110010001012112222121121221212222111111221211221212112211222212111121221121112221211111111111", "positions_angstrom": [[0.119, 5.61, 12.569], [0.661, 9.747, 8.284], [6.392, 0.08, 6.019], [7.056, 6.276, 7.909], [8.954, 1.125, 12.005], [6.827, 4.145, 9.808], [3.548, 4.322, 8.53], [0.082, 8.259, 13.265], [1.014, 5.761, 5.661], [0.702, 1.073, 10.63], [6.28, 6.002, 11.339], [2.032, 4.522, 5.96], [1.773, 9.23, 10.571], [6.233, 9.457, 10.001], [0.21, 8.219, 6.166], [8.681, 1.946, 9.517], [8.786, 9.761, 7.008], [3.644, 5.261, 9.853], [6.623, 9.384, 8.433], [3.448, 2.837, 9.178], [7.683, 5.137, 8.84], [4.169, 7.058, 13.576], [4.848, 4.446, 7.561], [6.923, 8.059, 6.083], [3.56, 4.6, 5.308], [10.263, 6.138, 9.606], [5.025, 3.794, 11.659], [0.083, 6.417, 8.072], [0.537, 10.084, 9.888], [8.781, 2.547, 8.033], [7.083, 8.398, 10.904], [2.36, 4.064, 11.864], [3.261, 9.996, 10.565], [3.404, 0.289, 11.916], [0.452, 0.403, 5.905], [10.477, 3.148, 12.237], [10.4, 6.648, 6.462], [6.131, 1.59, 6.586], [0.581, 4.831, 10.12], [8.458, 6.895, 12.586], [1.228, 3.154, 5.511], [0.808, 4.388, 11.663], [7.602, 1.926, 7.145], [0.953, 1.858, 6.472], [10.497, 7.347, 10.678], [5.069, 4.354, 5.954], [8.693, 5.897, 9.834], [4.672, 9.159, 10.294], [7.598, 4.096, 12.561], [2.431, 1.623, 7.081], [10.278, 2.245, 7.526], [0.054, 1.492, 12.112], [8.453, 0.696, 10.533], [3.51, 1.493, 8.274], [5.62, 2.829, 5.634], [5.017, 1.381, 7.74], [6.938, 7.273, 12.004], [6.528, 4.386, 11.413], [8.871, 6.285, 5.976], [3.751, 4.765, 11.419], [9.402, 9.906, 10.117], [7.275, 6.494, 6.317], [3.847, 6.012, 12.422], [10.1, 7.17, 12.232], [2.263, 4.556, 7.572], [8.531, 4.134, 7.901], [6.864, 0.368, 10.511], [10.399, 9.663, 6.838], [6.222, 5.468, 5.562], [3.064, 0.186, 9.083], [0.042, 6.13, 15.181], [7.186, 9.444, 6.898], [9.286, 1.524, 17.006], [4.071, 10.296, 22.68], [5.928, 6.892, 17.138], [9.318, 8.196, 18.636], [9.307, 2.65, 20.678], [7.567, 7.856, 22.634], [7.573, 10.299, 22.682], [5.818, 3.897, 22.262], [5.771, 2.954, 18.547], [7.57, 1.239, 21.157], [3.88, 0.152, 15.19], [7.598, 1.495, 19.032], [4.068, 2.603, 22.629], [0.476, 0.303, 17.201], [4.073, 6.483, 21.156], [9.32, 0.119, 20.868], [7.496, 5.963, 15.262], [4.067, 5.046, 22.688], [0.966, 9.563, 15.673], [2.313, 2.643, 20.677], [0.573, 5.043, 22.692], [9.315, 7.897, 20.677], [5.822, 0.12, 20.865], [7.593, 4.0, 18.787], [0.57, 4.026, 18.62], [5.949, 1.537, 17.038], [2.32, 2.873, 18.491], [7.6, 6.772, 19.027], [2.346, 4.331, 16.845], [5.822, 9.148, 22.254], [5.816, 2.647, 20.674], [4.03, 5.517, 17.173], [7.568, 5.048, 22.692], [9.348, 2.924, 18.518], [7.524, 9.332, 18.889], [0.563, 2.601, 22.633], [9.317, 3.898, 22.267], [5.795, 8.228, 18.588], [5.822, 5.368, 20.872], [4.117, 1.558, 18.96], [7.57, 6.486, 21.162], [6.086, 9.421, 16.762], [3.158, 8.234, 13.544], [2.324, 9.145, 22.255], [0.574, 6.48, 21.16], [7.603, 0.275, 17.432], [8.121, 8.626, 14.828], [2.329, 7.892, 20.67], [7.562, 2.605, 22.635], [4.077, 7.854, 22.628], [9.321, 5.371, 20.88], [2.309, 8.017, 18.6], [4.07, 1.234, 21.155], [0.579, 5.521, 17.114], [2.281, 6.852, 17.016], [9.235, 9.534, 17.03], [0.514, 1.521, 19.003], [0.578, 7.851, 22.627], [9.307, 6.966, 17.102], [2.321, 5.365, 20.87], [9.321, 9.15, 22.26], [4.011, 4.074, 18.705], [0.731, 9.302, 18.561], [0.571, 10.292, 22.686], [7.586, 5.463, 17.348], [4.234, 0.388, 17.006], [5.802, 4.391, 17.016], [2.318, 0.117, 20.866], [0.569, 1.233, 21.159], [2.319, 3.897, 22.262], [4.091, 6.756, 18.96], [5.822, 7.896, 20.67], [3.939, 9.252, 18.255], [2.48, 10.19, 13.715], [4.523, 6.499, 15.071], [9.262, 4.33, 16.829], [10.029, 8.173, 15.262], [5.852, 7.643, 13.241], [8.883, 4.96, 14.007], [0.772, 0.886, 13.367], [6.46, 7.733, 15.3], [0.553, 6.746, 18.991], [2.297, 1.322, 17.114]]}, "structure_after_r2SCAN": {"cell_angstrom": [10.5, 10.5, 28.0], "elements": "O O O O O O Si O O O O Si O Si O O O O O O Si Si O O O Si O O Si Si O O Si O O O Si Si O O O Si O Si O Si O O O O O Si Si Si O O Si Si O Si O Si O Si O O O Si O O O Si O O O Hf O O O Hf Hf Hf O O O Hf Hf O O O O O O O O O O O Hf O O Hf O Hf O Hf O O Hf Hf O O Hf O O Hf Hf Hf O O O O O Hf Hf Hf O O O O O O Hf O O O Hf Hf O O Hf Hf O O O Yb O O Zr O Yb O Zr O O", "tags": "10001101011011010100010001101011110100110100101110011000110110110010001012112222121121221212222111111221211221212112211222212111121221121112221211111111111", "positions_angstrom": [[0.132, 5.66, 12.53], [0.661, 9.747, 8.284], [6.392, 0.08, 6.019], [7.056, 6.276, 7.909], [8.967, 1.139, 12.004], [6.835, 4.154, 9.833], [3.548, 4.322, 8.53], [0.119, 8.365, 13.149], [1.014, 5.761, 5.661], [0.713, 1.078, 10.62], [6.32, 6.022, 11.348], [2.032, 4.522, 5.96], [1.788, 9.238, 10.582], [6.239, 9.478, 9.99], [0.21, 8.219, 6.166], [8.688, 1.949, 9.519], [8.786, 9.761, 7.008], [3.667, 5.261, 9.852], [6.623, 9.384, 8.433], [3.448, 2.837, 9.178], [7.683, 5.137, 8.84], [4.211, 7.152, 13.508], [4.848, 4.446, 7.561], [6.923, 8.059, 6.083], [3.56, 4.6, 5.308], [10.269, 6.134, 9.593], [5.054, 3.852, 11.729], [0.083, 6.417, 8.072], [0.546, 10.084, 9.887], [8.781, 2.547, 8.033], [7.125, 8.412, 10.834], [2.388, 4.126, 11.908], [3.274, 10.0, 10.549], [3.432, 0.356, 11.86], [0.452, 0.403, 5.905], [10.489, 3.184, 12.168], [10.4, 6.648, 6.462], [6.131, 1.59, 6.586], [0.627, 4.854, 10.103], [8.501, 6.98, 12.547], [1.228, 3.154, 5.511], [0.839, 4.426, 11.647], [7.602, 1.926, 7.145], [0.953, 1.858, 6.472], [10.514, 7.376, 10.62], [5.069, 4.354, 5.954], [8.704, 5.882, 9.842], [4.686, 9.164, 10.3], [7.656, 4.159, 12.596], [2.431, 1.623, 7.081], [10.278, 2.245, 7.526], [0.061, 1.535, 12.086], [8.46, 0.702, 10.532], [3.51, 1.493, 8.274], [5.62, 2.829, 5.634], [5.017, 1.381, 7.74], [6.988, 7.31, 11.948], [6.568, 4.41, 11.444], [8.871, 6.285, 5.976], [3.78, 4.81, 11.427], [9.413, 9.908, 10.134], [7.275, 6.494, 6.317], [3.857, 6.116, 12.364], [10.129, 7.222, 12.172], [2.263, 4.556, 7.572], [8.531, 4.134, 7.901], [6.868, 0.382, 10.52], [10.399, 9.663, 6.838], [6.222, 5.468, 5.562], [3.064, 0.186, 9.083], [0.142, 6.352, 15.052], [7.186, 9.444, 6.898], [9.387, 1.793, 16.794], [4.168, 10.593, 22.458], [6.033, 7.183, 16.97], [9.409, 8.489, 18.442], [9.404, 2.946, 20.456], [7.664, 8.153, 22.412], [7.67, 10.595, 22.46], [5.915, 4.194, 22.04], [5.865, 3.235, 18.345], [7.667, 1.535, 20.935], [3.986, 0.347, 15.046], [7.711, 1.77, 18.819], [4.166, 2.9, 22.407], [0.574, 0.567, 17.018], [4.17, 6.78, 20.934], [9.417, 0.416, 20.646], [7.576, 6.239, 15.134], [4.165, 5.343, 22.466], [1.084, 9.736, 15.562], [2.41, 2.94, 20.455], [0.67, 5.34, 22.47], [9.412, 8.194, 20.454], [5.919, 0.417, 20.643], [7.698, 4.274, 18.593], [0.637, 4.286, 18.396], [6.044, 1.819, 16.86], [2.41, 3.144, 18.279], [7.7, 7.064, 18.836], [2.435, 4.578, 16.667], [5.92, 9.445, 22.032], [5.913, 2.943, 20.452], [4.111, 5.776, 16.978], [7.665, 5.344, 22.47], [9.426, 3.19, 18.294], [7.612, 9.616, 18.677], [0.66, 2.898, 22.41], [9.414, 4.194, 22.044], [5.874, 8.523, 18.395], [5.919, 5.664, 20.65], [4.209, 1.832, 18.765], [7.667, 6.783, 20.94], [6.156, 9.718, 16.595], [3.236, 8.36, 13.536], [2.421, 9.442, 22.033], [0.671, 6.777, 20.937], [7.697, 0.551, 17.223], [8.185, 8.891, 14.706], [2.426, 8.189, 20.448], [7.66, 2.901, 22.413], [4.174, 8.15, 22.406], [9.419, 5.668, 20.658], [2.398, 8.291, 18.393], [4.167, 1.531, 20.932], [0.694, 5.787, 16.934], [2.37, 7.096, 16.836], [9.336, 9.819, 16.853], [0.598, 1.792, 18.792], [0.676, 8.148, 22.404], [9.41, 7.228, 16.942], [2.419, 5.662, 20.647], [9.418, 9.446, 22.038], [4.096, 4.321, 18.501], [0.827, 9.576, 18.38], [0.668, 10.589, 22.463], [7.668, 5.752, 17.184], [4.345, 0.657, 16.836], [5.904, 4.683, 16.867], [2.415, 0.414, 20.644], [0.666, 1.53, 20.937], [2.416, 4.193, 22.04], [4.18, 7.04, 18.76], [5.92, 8.192, 20.448], [4.017, 9.523, 18.065], [2.533, 10.324, 13.67], [4.574, 6.581, 14.993], [9.312, 4.579, 16.584], [10.107, 8.396, 15.127], [5.878, 7.751, 13.144], [8.937, 5.064, 14.037], [0.776, 0.987, 13.376], [6.53, 8.021, 15.14], [0.659, 7.024, 18.794], [2.388, 1.58, 16.927]]}, "run_times": ["melt and quench of 2 cells with the learned potential PET-MAD, 64 runs (155 atoms): 2,494 to 3,785 s each on 4 vCPUs (AMD EPYC, Intel Xeon).", "r²SCAN relaxation in VASP, 128 runs (155 atoms): 905 to 5,719 s each on 16 vCPUs (AMD EPYC, Intel Xeon).", "HSE06 single point in VASP, 4 runs (155 atoms): 1,157 to 1,692 s each on 16 vCPUs (AMD EPYC, Intel Xeon)."]}